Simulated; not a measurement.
{"formula": "SrAg2V4O12", "space_group": "P4/nbm", "property": "vacancy", "of": {"defect": "V vacancy", "charge": 0}, "method": {"name": "r²SCAN supercell, relaxed in a fixed cell", "program": "dft", "known_error": "In 25 pure metals the vacancy's energy was 0.3 eV from the measured one on average and up to 1.1 eV off, and five vacancies other than O's in compounds with a gap were 0.2 to 1.1 eV too low; no alloy or metallic compound was checked, and of magnetic compounds only two oxides, whose O vacancies were 0.3 and 0.9 eV too high."}, "notes": ["It is in a supercell of 76 atoms that repeats every 10.0 Å.", "In the compound the chemical potential of V is at most its element's, and wherever it is lower, the vacancy costs less by as much.", "Only the neutral defect was calculated, though in a crystal with a gap a charged one may cost less.", "The remaining notes are on the crystal's structure and ground state.", "r²SCAN puts Cu's and Ag's filled d levels too high, so such a compound's gap is typically 0.8 to 1.5 eV too narrow, and can close."], "caution": "Some of these results are doubtful; see the notes after them.", "structure": {"origin_choice": 2, "cell": {"a": 10.543, "c": 4.976}, "sites": [["Ag", "4e", 0, 0, 0], ["Sr", "2a", 0.25, 0.25, 0], ["V", "8l", 0.5332, 0.25, 0.5], ["O", "8m", 0.1336, 0.8664, 0.3458], ["O", "16n", 0.0529, 0.1796, 0.2652]], "relaxed_in": "r²SCAN", "starting_structure": "a calculated one from the Materials Project"}, "values": {"formation_energy_with_its_atom_put_in_its_element_eV": 11.12, "the_same_with_no_atom_moved_eV": 15.62, "element_as": "bcc V (space group Im-3m)", "change_of_net_moment_muB": 1.0}, "ground_state": {"method": "r²SCAN", "program": "dft", "energy_above_hull_meV_per_atom": 0, "magnetic_order": "none"}, "notes_on_the_results": {"notes": ["Relaxing moves the nearest atoms: 4 O by between 0.57 Å inwards and 0.33 Å outwards. The only distance that shortens by 0.4 Å or more, to under 3.6 Å, is O–O, from 2.77 to 1.20 Å.", "The crystal's gap in r²SCAN is 2.18 eV, and the vacancy leaves 2.0 empty states in it, about 1.5 eV above the valence band, and 1.0 empty states about 0.2 eV above the valence band. Its filled levels lie up to about 0.1 eV above the valence band.", "Many real oxides, nitrides and halides trap a hole on one or two anions beside a cation's vacancy, and a functional without exact exchange tends to spread it. So such a vacancy's empty levels may lie much deeper in the gap, and nothing here shows that it is a shallow acceptor.", "A learned potential (PET-OMat) gave DFT its first guess. It also pushed the atoms around this vacancy to look for other minima, and the lowest that it reached in that way led DFT to the form that counts. Such a search can miss a still lower one. Eight further starting structures for DFT had a new bond or two between the vacancy's anions, or one anion moved into the empty site. Those gave no clearly lower form. Also relaxed: the same site from a starting structure with bonded anions, 0.41 eV higher (its largest move is O's 1.91 Å and its shortest new contact is O–O at 1.26 Å); the same site from a starting structure with an anion in the empty site, 0.43 eV higher (its largest move is O's 2.74 Å and its shortest new contact is O–O at 1.27 Å); the same site from a starting structure with bonded anions, 1.36 eV higher (its largest move is O's 1.53 Å, its shortest new contact is O–O at 1.39 Å and its highest filled level lies about 0.6 eV above the valence band); the same site from a starting structure with bonded anions, 1.47 eV higher; the same site from a starting structure with bonded anions, 1.94 eV higher; the same site from the undistorted crystal, 2.78 eV higher; the same site from a starting structure with bonded anions, 2.96 eV higher."]}, "run_times": {"this_property": ["The learned potential PET-OMat, relaxations of a supercell with a vacancy (75 atoms, 1 defect position): 2.8 min on 16 vCPUs (AMD EPYC).", "r²SCAN relaxation in a fixed cell, 21 runs (8 k-points): from 40 s (76 atoms, 6 steps) to 4.2 min (75 atoms, spin-polarised, 15 steps) on 16 vCPUs (AMD EPYC), summing to 34 min.", "r²SCAN single point, 26 runs (75 atoms, spin-polarised): from 24 s to 3.5 min (both of those: 8 k-points) on 16 vCPUs (AMD EPYC), summing to 24 min.", "r²SCAN single point, 2 runs (38 atoms): 19 s (16 k-points) and 30 s (54 k-points) on 4 vCPUs (AMD EPYC).", "Together these used 16 vCPU-hours.", "Its runs, timed or not, include those on the perfect crystal, but not any shared ones behind its element's energy."]}}